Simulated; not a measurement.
{"formula": "La4CuAg", "space_group": "P4/mmm", "property": "Bader charges", "method": {"name": "r²SCAN, with Bader's analysis of the density", "program": "our DFT code", "known_error": "In our tests on over 100 crystals, our DFT code's and VASP's mean charges of an element differed by 0.01 e in the median, and by about 0.3 e at most, in perchlorates, where our DFT code's match a calculation with all the electrons."}, "notes": ["A Bader charge is not an oxidation state: in a salt it's usually smaller, and in an alloy it also counts how the atoms share the space.", "Our own script averages the atoms' charges, and gives any maximum of the density on a bond between two like atoms of a non-metal or metalloid to those atoms.", "Electrons between the atoms, as in an electride, count as an atom's unless the density has a maximum there.", "The remaining notes are on the crystal's structure and ground state.", "r²SCAN can give a metal moments that are too large, or that the real one lacks, and can choose the wrong order."], "structure": {"cell": {"a": 3.764, "c": 12.813}, "sites": [["La", "2g", 0, 0, 0.3504], ["La", "2h", 0.5, 0.5, 0.1337], ["Cu", "1a", 0, 0, 0], ["Ag", "1d", 0.5, 0.5, 0.5]], "relaxed_in": "r²SCAN", "starting_structure": "a calculated one from the Alexandria database"}, "values": {"mean_charges_e": {"La": 0.7, "Cu": -1.39, "Ag": -1.4}, "mean_basin_volumes_Å3": {"La": 30.8, "Cu": 27.1, "Ag": 31.4}}, "ground_state": {"method": "r²SCAN", "program": "our DFT code", "energy_above_hull_meV_per_atom": 21, "magnetic_order": "ferromagnetic"}, "run_times": {"this_property": ["Our DFT code, r²SCAN single point with Bader charges (6 atoms, 512 k-points, spin-polarised): 69 s on 4 vCPUs (AMD EPYC)."]}}